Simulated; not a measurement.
{"formula": "C20H4F10O6", "space_group": "P2_1/c", "property": "point defect", "of": {"defect": "O vacancy", "site": ["O", "4e", 0.4704, 0.6908, 0.2369]}, "method": {"name": "r²SCAN+rVV10 supercell at one k-point, searched from several starting structures in PBEsol, corrected for its size, and set against HSE06's band edges", "program": "VASP 6.6.1, with our DFT code for the band edges and the permittivity, and pydefect 0.10.1 for the correction", "known_error": "Seven anion vacancies' levels were 0.6 eV from measured ones on average; formation energies were 0.5 eV off for Schottky and Frenkel pairs, nearly all in halides, and a like calculation of neutral oxygen vacancies was 0.8 eV off."}, "notes": ["Charges from +2 to −2 were calculated, in a supercell of 160 atoms whose images lie 11.6 Å apart. There, at one mean-value k-point, away from Γ, VASP relaxed 16 defect structures with PBEsol, and then, with r²SCAN+rVV10, the best at each charge that the defect held. A relaxation stops, often at its first step in the second functional, once it is predicted to gain under 4 meV more in the first or 8 meV in the second, and that gain is counted. One that runs out of steps may have up to 50 meV left. The size correction (after Kumagai and Oba) uses a static permittivity of 2.4 to 3.2 by axis. Of three sites it is on the one that is lowest at a charge of 0, by 0.10 and 2.69 eV in PBEsol. Its other charges were started only there, and on another site its levels may differ.", "Only the nearest neighbours are listed, so longer bonds may be left out.", "The remaining notes are on the crystal's structure and ground state.", "In a crystal of molecules, the gap in r²SCAN+rVV10 was typically 35 to 45% narrower than by G₀W₀ in our tests."], "caution": "Some of these results are doubtful; see the notes after them.", "structure": {"cell": {"a": 5.846, "b": 9.977, "c": 16.893, "beta": 108.88}, "sites": [["C", "4e", 0.0089, 0.187, 0.381], ["C", "4e", 0.0348, 0.0758, 0.3355], ["C", "4e", 0.1468, 0.1993, 0.8831], ["C", "4e", 0.2023, 0.0779, 0.2932], ["C", "4e", 0.3144, 0.1983, 0.8411], ["C", "4e", 0.3433, 0.1906, 0.2957], ["C", "4e", 0.3313, 0.6954, 0.4229], ["C", "4e", 0.409, 0.6732, 0.9564], ["C", "4e", 0.4746, 0.1878, 0.1784], ["C", "4e", 0.4674, 0.5618, 0.984], ["H", "4e", 0.1483, 0.6741, 0.4228], ["H", "4e", 0.4552, 0.6175, 0.4574], ["O", "4e", 0.2757, 0.1854, 0.1282], ["O", "4e", 0.3141, 0.6881, 0.3353], ["O", "4e", 0.4704, 0.6908, 0.2369], ["F", "4e", 0.0997, 0.0327, 0.6674], ["F", "4e", 0.1219, 0.0927, 0.9272], ["F", "4e", 0.1469, 0.6847, 0.0768], ["F", "4e", 0.2314, 0.5305, 0.7515], ["F", "4e", 0.4558, 0.0914, 0.8471]], "relaxed_in": "r²SCAN+rVV10", "starting_structure": "a measured one from the Crystallography Open Database"}, "values": {"stable_charges": null, "transition_levels": null, "formation_energy_with_fermi_level_at_valence_band_top_eV": null, "formation_energy_with_fermi_level_in_mid_gap_eV": null}, "ground_state": {"method": "r²SCAN+rVV10", "program": "our DFT code", "energy_above_hull_meV_per_atom": 429, "magnetic_order": "none"}, "notes_on_the_results": {"notes": ["The band edges are HSE06's, by our DFT code, 4.7 eV apart. Aligned by the mean electrostatic potential, HSE06's valence-band top lies 0.49 eV below r²SCAN+rVV10's, and its conduction-band bottom 0.49 eV above r²SCAN+rVV10's, whose gap is 3.68 eV with the supercell's settings. Unless it is said below, a deep level stays put while those edges move, so its depth changes by that edge's shift.", "The defect's levels aren't settled, since at a charge of −2 the whole cell rearranged. Started from the same rearrangement, the perfect supercell gains nothing that matters in PBEsol, so the rearrangement is the defect's own, and reaches too far for this cell.", "The study goes on without counting those runs of the defect, so none of the numbers below is settled. That leaves no calculated state at a charge of −2, though one there may be stable. It may lie far lower, so any formation energy below may be far too high, and any charge beyond those that were calculated is a guess. As the Fermi level rises through the gap, the defect's charge goes from 0 to −1. (0/−1) lies 4.04 eV above the valence-band top and 0.62 eV below the conduction-band bottom.", "At a charge of 0, one H atom nearby moves 1.2 Å towards the site, and then has 1 C at 1.09 Å, while one other H atom moves 0.7 Å towards the site, and two C have formed a bond of 1.49 Å. At a charge of −1, with one unpaired electron and 81% of the atoms' spin on four C, one O atom nearby moves 1.3 Å, to lie between two empty sites, and then has 1 C at 1.25 Å, and two C have formed a bond of 1.54 Å.", "Formation energy, not settled: −0.27 eV with the Fermi level in mid-gap (−0.27 eV at the valence-band top and −0.88 eV at the conduction-band bottom), under the conditions of growth that favour the defect most, with a chemical potential, counted from the element at 0 K, of −2.08 eV for O, in equilibrium with elemental C and solid CO₂ from the Materials Project. Where the energy is below zero, the defect would form until it had moved the Fermi level. These energies put the crystal 429 meV per atom above its competing phases of other formulas, so it is taken as level with them, which narrows the chemical potentials' range or fixes them.", "At a charge of −1 the defect can capture a hole from the valence-band top, which frees 4.04 eV. Its luminescence isn't settled, since its levels aren't, so these numbers are only for information. The atoms then move, by 8.9 amu^½ Å in mass-weighted distance, and give 2.13 eV to phonons, so the emission peaks at 1.91 eV. Of that relaxation, 0.05 eV is the correction for the cell's size, mostly for the ions' polarisation beyond it. The motion and its forces are only those within the cell. By the forces that set off that motion, the phonons' mean energy is 33 meV, and so the Huang–Rhys factor is 65. That makes the band 0.63 eV wide at half its height in the cold, and 0.83 eV at 300 K. The two states' parabolas cross 0.43 eV up, which is the classical barrier to capture without light. Any error in HSE06's gap passes into these energies.", "These further numbers aren't settled. A state at a charge of −2 isn't counted, since the whole cell rearranged. If it is counted, then by r²SCAN+rVV10's own states, at 0, −1 and −2, (0/−2) lies 0.96 eV below the conduction-band bottom.", "The remaining notes are on the crystal's structure and ground state.", "Its volume ends 5% smaller than in the measured structure from which it began. The calculation leaves out thermal and zero-point expansion."]}, "run_times": {"this_property": ["Our DFT code, r²SCAN single point, 2 runs (80 atoms): 10 s (12 k-points) and 39 s (48 k-points) on 16 vCPUs (Intel Xeon).", "Our DFT code, r²SCAN single point with band energies, 3 runs (80 atoms): from 29 s (12 k-points, bands at 20 k-points) to 36 s (12 k-points, bands at 46 k-points) on 16 vCPUs (Intel Xeon), summing to 94 s.", "Our DFT code, HSE06 single point with band energies (80 atoms, 6 k-points, bands at 1 k-point): 3.0 min on 32 vCPUs (Intel Xeon).", "Our DFT code, r²SCAN DFPT Γ-point phonons, permittivity and Born charges with their ground state (80 atoms, 12 k-points, further k-points of its own for the field's response): 7.8 min on 16 vCPUs (Intel Xeon).", "pydefect, finite-size charge corrections, 14 runs: 2 to 3 s each on 4 vCPUs, summing to 29 s.", "Its runs, timed or not, include those on the perfect crystal, and any on an element, but not those behind its hull of competing phases."]}}